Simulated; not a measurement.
{"material": "amorphous SiO₂/largely crystalline HfO₂ with an oxide layer of Ga, at 3.6×10¹⁴ cations/cm²", "family": "thinner and thicker dipole layers between amorphous silica and largely crystalline hafnia", "design": {"dopant": "Ga", "codopant": null, "share": 50, "cations": 4}, "added_cations_1e14_per_cm2": {"Ga": 3.63}, "method": "Learned potentials made this structure. NEP89 quenched the two films, and PET-MAD relaxed them, and then, with every mass set to 25 u, melted the middle of the stack at 5000 K, held it at 3200 K for 4.5 ps, cooled it to 1400 K in 9 ps and then to 100 K, and relaxed it. r²SCAN at 500 eV (PAW, Γ point, dipole correction) then relaxed it for up to 12 steps, towards 0.12 eV/Å. Atoms tagged 0 stayed where the potentials put them, and those tagged 2 moved as one body. The undoped stacks' and crystalline oxides' values were calculated beforehand in the DFT code, with the same PAW files. A threshold shift is the vacuum step of a blank, which is the same stack with a layer of HfO₂, less this stack's. The blank's layer has as many cations as this one. What HSE06 adds to the blank is taken from a blank with eight. No cell was tested for whether bonds still join the silica to the hafnia.", "check_against_measurements": "At this dose the method failed its check. With La, Al and Y, mean shifts from the blank were 0.165 V off, where predicting no shift gives 0.166, though the three came out in the measured order. From the stack with no layer, which wasn't the check's zero, they were 0.05 V off. The measured values were interpolated or scaled from other doses, and the other elements and quantities are unchecked at this one. No measured shift was compared for Ga.", "limits": "There is no silicon channel, gate metal or fixed charge, and the layer was put at the interface by hand. The potentials have no explicit long-range electrostatics. PET-MAD's energies favour large dipoles more than r²SCAN's do, so it probably exaggerates differences between layers. The slab's free faces can set its gap. The melt's height is fixed by an assumed volume for each oxide, which the added thickness mostly repeats.", "note": "This is one small glass. Its step scatters from glass to glass by 0.6 to 1.2 V, depending on the layer, so only the mean of many is a prediction. A state's shares are as the DFT code divides it among the atoms, and another division would give other shares.", "zero_of_the_shifts": "The blank only adds HfO₂ to HfO₂, which should shift nothing, yet its vacuum step lies 0.21 ± 0.05 V from that of the stack with no layer, for an unknown cause. So the zero of these shifts is unsure by about that much, and those from the blank were mostly more negative than the measured ones.", "threshold_shift_of_all_cells_V": {"mean": 0.1, "standard_error": 0.074, "cells": 126, "mean_from_the_stack_with_no_layer": 0.311}, "r2SCAN": {"vacuum_step_hafnia_less_silica_eV": -2.037, "slab_gap_eV": 4.109, "highest_filled_state_shares": {"Si": 0.0, "O": 0.95, "Hf": 0.02, "Ga": 0.03}, "lowest_empty_state_shares": {"Si": 0.01, "O": 0.43, "Hf": 0.53, "Ga": 0.04}, "threshold_shift_V": 0.213, "largest_force_left_eV_per_angstrom": 0.088, "dopants": {"Ga": {"effective_coordination_number": 3.88, "oxygen_bond_angstrom": 1.852, "share_of_its_oxygens_on_Si": 0.36, "share_of_its_oxygens_on_Hf": 0.71}}, "Si_O_Si_bridges": 44, "oxygens_on_one_Si": 8, "O_O_bonds": 0}, "structure_from_the_learned_potentials": {"cell_angstrom": [10.5, 10.5, 28.0], "elements": "Si O Si O O O O O O Si O O Si O O O Si O O O Si O O O Si O O O O O Si O Si Si Si Si Si Si O O O O O Si Si O O O Si O O Si O Si Si O O Si O Si O O O O Si O O O O O Si O O Hf O O O O O O O O Hf Hf O Hf O O Hf O O O O O O O O O Hf Hf Hf Hf Hf Hf Hf O Hf O O O O O Hf Hf Hf Hf O O O Hf O O O Hf O O O Hf O O O O O Hf Hf O O O O Hf O Hf O O O Ga O O Ga Ga Ga O O O", "tags": "0010100110000100011111110000010100001110001101101101011001100100011011102112212211121121212121122212121112211112112122112222112222121221121212211111111111", "positions_angstrom": [[4.132, 8.754, 6.187], [2.688, 8.373, 5.485], [7.834, 9.817, 12.951], [7.721, 10.191, 6.548], [8.899, 0.298, 13.641], [3.812, 10.216, 6.795], [1.936, 1.716, 6.306], [4.039, 2.805, 10.46], [3.523, 8.58, 13.109], [5.612, 3.394, 6.899], [0.353, 2.418, 8.395], [10.269, 0.332, 6.901], [8.254, 7.881, 8.723], [9.342, 3.006, 10.541], [8.756, 3.938, 8.158], [3.432, 5.638, 8.605], [9.342, 2.672, 8.989], [2.557, 0.713, 11.213], [2.281, 6.431, 12.324], [5.356, 1.203, 12.704], [3.491, 7.489, 11.93], [6.612, 2.305, 10.682], [9.18, 3.401, 13.151], [1.289, 6.114, 9.952], [0.407, 1.832, 6.857], [3.043, 1.366, 8.575], [9.001, 9.326, 8.705], [4.945, 4.82, 6.476], [0.233, 7.231, 5.807], [8.478, 8.375, 12.707], [9.237, 6.753, 6.245], [3.166, 7.876, 10.346], [8.638, 3.799, 6.531], [2.546, 6.866, 9.23], [3.883, 5.871, 7.05], [1.753, 7.31, 6.333], [0.984, 5.86, 11.513], [6.079, 0.902, 11.268], [4.942, 0.356, 10.231], [9.83, 2.774, 6.03], [2.514, 5.866, 6.155], [5.71, 3.415, 8.503], [0.808, 4.283, 11.808], [1.864, 1.139, 12.612], [7.04, 8.724, 6.329], [5.216, 5.035, 13.484], [2.746, 2.119, 13.562], [8.46, 1.379, 8.511], [5.527, 3.371, 10.1], [0.438, 1.743, 12.176], [4.424, 7.41, 7.075], [8.533, 7.056, 11.767], [5.634, 8.903, 5.525], [5.873, 5.656, 12.161], [10.176, 3.136, 11.907], [9.16, 6.843, 7.868], [8.917, 5.226, 5.818], [3.59, 1.281, 10.097], [8.099, 7.38, 10.234], [3.354, 1.25, 7.006], [6.888, 8.104, 7.851], [10.057, 6.542, 11.888], [7.098, 3.296, 6.234], [4.581, 2.198, 6.495], [8.854, 0.055, 7.661], [6.535, 9.788, 13.958], [7.306, 10.384, 11.514], [1.863, 7.658, 7.952], [7.456, 6.013, 12.361], [5.774, 4.764, 10.817], [5.612, 0.624, 14.184], [8.114, 7.74, 5.582], [9.144, 1.463, 22.46], [6.814, 1.673, 17.066], [8.258, 4.898, 18.824], [6.335, 1.461, 22.511], [9.145, 4.966, 22.458], [7.821, 8.579, 18.915], [1.405, 3.212, 20.699], [3.9, 8.462, 22.462], [10.412, 8.503, 18.571], [2.824, 1.539, 18.98], [3.974, 6.94, 17.919], [10.439, 10.21, 22.087], [6.937, 4.906, 15.729], [3.992, 3.077, 18.375], [3.895, 1.468, 22.456], [0.266, 4.491, 18.081], [7.772, 1.463, 20.988], [3.03, 4.956, 18.658], [3.936, 6.711, 20.502], [8.487, 6.917, 16.995], [9.151, 8.464, 22.461], [0.378, 1.803, 15.301], [10.458, 1.202, 18.324], [3.892, 4.966, 22.462], [6.334, 4.961, 22.512], [3.93, 3.219, 20.502], [9.629, 3.349, 15.034], [5.189, 6.712, 22.087], [9.17, 10.137, 18.317], [2.524, 4.963, 20.986], [9.58, 2.915, 18.507], [9.759, 6.486, 18.386], [6.882, 8.195, 17.139], [6.655, 3.213, 20.698], [10.442, 6.712, 22.083], [1.046, 6.676, 17.203], [0.57, 4.586, 15.255], [7.936, 1.47, 18.864], [5.897, 6.453, 17.968], [9.181, 3.211, 20.504], [1.852, 4.869, 16.719], [1.325, 8.697, 17.087], [7.772, 4.963, 20.987], [3.754, 10.272, 18.404], [9.184, 10.211, 20.503], [1.086, 4.963, 22.509], [3.809, 5.562, 16.292], [2.487, 1.387, 15.385], [1.085, 1.461, 22.515], [6.341, 8.464, 22.513], [6.658, 10.211, 20.695], [5.185, 3.213, 22.085], [5.907, 3.457, 17.89], [7.574, 10.199, 16.92], [6.66, 6.714, 20.701], [5.192, 10.211, 22.086], [1.408, 10.213, 20.699], [3.935, 10.209, 20.504], [10.254, 9.59, 16.195], [9.185, 6.714, 20.501], [6.297, 1.696, 15.155], [2.528, 8.464, 20.988], [2.521, 1.463, 20.988], [5.073, 8.803, 17.923], [8.555, 2.885, 16.715], [1.411, 6.714, 20.693], [2.658, 8.466, 18.794], [10.435, 3.211, 22.088], [2.815, 2.967, 16.624], [7.777, 8.463, 20.989], [1.092, 8.461, 22.51], [2.372, 10.477, 16.888], [5.023, 6.982, 11.814], [10.327, 0.07, 14.66], [4.244, 0.065, 14.935], [4.989, 1.185, 17.732], [5.403, 5.688, 15.152], [6.951, 4.98, 17.517], [4.145, 8.608, 14.81], [3.062, 8.028, 16.207], [1.493, 10.486, 13.79], [5.63, 7.6, 15.409]]}, "structure_after_r2SCAN": {"cell_angstrom": [10.5, 10.5, 28.0], "elements": "Si O Si O O O O O O Si O O Si O O O Si O O O Si O O O Si O O O O O Si O Si Si Si Si Si Si O O O O O Si Si O O O Si O O Si O Si Si O O Si O Si O O O O Si O O O O O Si O O Hf O O O O O O O O Hf Hf O Hf O O Hf O O O O O O O O O Hf Hf Hf Hf Hf Hf Hf O Hf O O O O O Hf Hf Hf Hf O O O Hf O O O Hf O O O Hf O O O O O Hf Hf O O O O Hf O Hf O O O Ga O O Ga Ga Ga O O O", "tags": "0010100110000100011111110000010100001110001101101101011001100100011011102112212211121121212121122212121112211112112122112222112222121221121212211111111111", "positions_angstrom": [[4.132, 8.754, 6.187], [2.688, 8.373, 5.485], [7.879, 9.786, 12.901], [7.721, 10.191, 6.548], [8.932, 0.275, 13.593], [3.812, 10.216, 6.795], [1.936, 1.716, 6.306], [4.074, 2.754, 10.477], [3.546, 8.569, 13.078], [5.612, 3.394, 6.899], [0.353, 2.418, 8.395], [10.269, 0.332, 6.901], [8.254, 7.881, 8.723], [9.351, 3.01, 10.535], [8.756, 3.938, 8.158], [3.432, 5.638, 8.605], [9.342, 2.672, 8.989], [2.602, 0.626, 11.172], [2.292, 6.417, 12.314], [5.38, 1.134, 12.635], [3.504, 7.469, 11.91], [6.646, 2.283, 10.658], [9.228, 3.361, 13.107], [1.29, 6.117, 9.949], [0.407, 1.832, 6.857], [3.043, 1.366, 8.575], [9.001, 9.326, 8.705], [4.945, 4.82, 6.476], [0.233, 7.231, 5.807], [8.523, 8.341, 12.691], [9.237, 6.753, 6.245], [3.179, 7.87, 10.338], [8.638, 3.799, 6.531], [2.546, 6.866, 9.23], [3.883, 5.871, 7.05], [1.753, 7.31, 6.333], [1.002, 5.828, 11.502], [6.122, 0.863, 11.207], [4.99, 0.326, 10.16], [9.83, 2.774, 6.03], [2.514, 5.866, 6.155], [5.71, 3.415, 8.503], [0.865, 4.245, 11.781], [1.899, 1.082, 12.552], [7.04, 8.724, 6.329], [5.23, 4.967, 13.425], [2.786, 2.067, 13.489], [8.46, 1.379, 8.511], [5.546, 3.343, 10.092], [0.483, 1.701, 12.102], [4.424, 7.41, 7.075], [8.551, 7.02, 11.754], [5.634, 8.903, 5.525], [5.886, 5.626, 12.121], [10.23, 3.103, 11.867], [9.16, 6.843, 7.868], [8.917, 5.226, 5.818], [3.626, 1.24, 10.074], [8.114, 7.365, 10.232], [3.354, 1.25, 7.006], [6.888, 8.104, 7.851], [10.064, 6.477, 11.892], [7.098, 3.296, 6.234], [4.581, 2.198, 6.495], [8.854, 0.055, 7.661], [6.583, 9.744, 13.911], [7.349, 10.347, 11.466], [1.863, 7.658, 7.952], [7.459, 5.993, 12.347], [5.792, 4.75, 10.776], [5.663, 0.587, 14.116], [8.114, 7.74, 5.582], [9.283, 1.402, 22.332], [6.913, 1.626, 16.955], [8.372, 4.856, 18.7], [6.474, 1.4, 22.382], [9.284, 4.904, 22.329], [7.969, 8.496, 18.777], [1.544, 3.151, 20.57], [4.039, 8.4, 22.333], [10.549, 8.458, 18.481], [2.945, 1.481, 18.856], [4.117, 6.882, 17.838], [10.578, 10.149, 21.958], [7.059, 4.859, 15.609], [4.09, 3.03, 18.245], [4.034, 1.407, 22.328], [0.376, 4.437, 17.944], [7.911, 1.401, 20.859], [3.126, 4.909, 18.561], [4.075, 6.65, 20.373], [8.61, 6.879, 16.828], [9.289, 8.402, 22.332], [0.416, 1.808, 15.232], [10.575, 1.162, 18.225], [4.031, 4.904, 22.333], [6.473, 4.9, 22.383], [4.068, 3.158, 20.373], [9.695, 3.394, 14.966], [5.328, 6.651, 21.959], [9.294, 10.092, 18.184], [2.662, 4.902, 20.857], [9.698, 2.866, 18.385], [9.847, 6.468, 18.244], [6.999, 8.155, 16.996], [6.794, 3.151, 20.569], [10.58, 6.651, 21.954], [1.096, 6.637, 17.046], [0.69, 4.569, 15.122], [8.054, 1.407, 18.744], [6.038, 6.408, 17.86], [9.32, 3.15, 20.375], [1.951, 4.851, 16.596], [1.427, 8.641, 16.98], [7.91, 4.901, 20.858], [3.871, 10.217, 18.271], [9.323, 10.15, 20.375], [1.224, 4.902, 22.38], [3.94, 5.503, 16.23], [2.529, 1.356, 15.311], [1.223, 1.4, 22.386], [6.48, 8.402, 22.384], [6.797, 10.15, 20.567], [5.323, 3.151, 21.956], [6.012, 3.412, 17.787], [7.675, 10.157, 16.808], [6.799, 6.652, 20.572], [5.331, 10.149, 21.957], [1.547, 10.152, 20.57], [4.073, 10.148, 20.376], [10.338, 9.586, 16.149], [9.323, 6.652, 20.372], [6.373, 1.669, 15.058], [2.666, 8.402, 20.859], [2.66, 1.402, 20.859], [5.203, 8.755, 17.81], [8.632, 2.855, 16.624], [1.55, 6.653, 20.565], [2.776, 8.411, 18.675], [10.574, 3.15, 21.959], [2.891, 2.938, 16.517], [7.915, 8.401, 20.86], [1.23, 8.4, 22.382], [2.458, 10.42, 16.786], [5.033, 6.955, 11.802], [10.359, 0.077, 14.614], [4.308, 0.033, 14.881], [5.082, 1.148, 17.597], [5.504, 5.632, 15.068], [7.063, 4.918, 17.398], [4.242, 8.568, 14.744], [3.176, 7.958, 16.132], [1.516, 10.451, 13.741], [5.731, 7.544, 15.31]]}, "run_times": ["melt and quench of 2 cells with the learned potential PET-MAD, 64 runs (154 atoms): 1,950 to 4,652 s each on 4 vCPUs (AMD EPYC, Intel Xeon).", "r²SCAN relaxation, 128 runs (154 atoms): 86 to 663 s each on 16 vCPUs (AMD EPYC, Intel Xeon).", "HSE06 single point, 4 runs (154 atoms): 330 to 685 s each on 16 vCPUs (AMD EPYC, Intel Xeon)."]}